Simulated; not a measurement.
{"formula": "EuNbF6", "space_group": "R-3m", "property": "magnetocrystalline anisotropy and orbital moments", "method": {"name": "r²SCAN with spin–orbit coupling, by second variation with a local stand-in for r²SCAN's exchange–correlation kernel in the spins' response", "program": "dft", "known_error": "On insulators with first-row d³ or high-spin d⁵ ions in our tests, it missed the measured anisotropy by up to 0.35 meV per magnetic atom."}, "notes": ["The finest k-mesh has 1,728 points, with 100 empty bands and a smearing of 0.1 eV.", "The remaining notes are on the crystal's structure and ground state.", "r²SCAN can make the volume of a compound of divalent Eu 5% too small.", "r²SCAN puts europium's filled 4f states too high, so the real gap may be much wider than r²SCAN's.", "r²SCAN can choose the wrong magnetic order, or give one to a crystal that really has none."], "caution": "Some of these results are doubtful; see the notes after them.", "structure": {"cell": {"a": 6.3, "c": 14.579}, "sites": [["Eu", "3a", 0, 0, 0], ["Nb", "3b", 0, 0, 0.5], ["F", "18h", 0.1544, 0.8456, 0.5739]], "relaxed_in": "r²SCAN", "starting_structure": "a calculated one, made by putting other elements into a structure from the Materials Project or the Crystallography Open Database and relaxing it with the learned potential PET-OMat"}, "values": {"anisotropy_constant_MJ_per_m3": null}, "ground_state": {"method": "r²SCAN", "program": "dft", "energy_above_hull_meV_per_atom": 75, "magnetic_order": "ferromagnetic"}, "notes_on_the_results": {"notes": ["None of the figures below is given as a value, since in r²SCAN Eu's f shell has an orbital moment of 0.82 μB against its spin, so it isn't just half filled, and semilocal functionals misjudge f levels that lie so near the Fermi level.", "Spin–orbit coupling is added to the collinear state by second variation. In r²SCAN the spin moments within atomic spheres are Eu 6.59, Nb 0.60 μB. The net spin moment gives μ₀M = 0.56 T. The magnetic atoms are taken to be those of Eu and Nb.", "The spins come out lying in the plane at right angles to c. Along c they cost 1.05 meV per magnetic atom more, so K = −2.02 MJ/m³, to within about 0.68 from the k-points and their smearing.", "Orbital moments within atomic spheres, in second variation, with the spins along c and then along a, and positive where parallel to the atom's spin: Eu −0.775 and −0.825; Nb −0.041 and −0.084 μB.", "Nor is the anisotropy settled, since in the self-consistent runs with spin–orbit coupling it has next to no gap.", "The remaining notes are on the crystal's structure and ground state.", "The crystal's relaxation began in space group Fm-3m with 8 atoms in the primitive cell, and didn't keep that symmetry."]}, "run_times": {"this_property": ["r²SCAN single point with force-theorem magnetic anisotropy (8 atoms, 6×6×6 k-mesh, spin-polarised): 1.8 min on 4 vCPUs (Intel Xeon).", "r²SCAN single point with force-theorem magnetic anisotropy (8 atoms, 6×6×6 k-mesh, 12×12×12 k-mesh for the non-self-consistent bands, spin-polarised): 27 s on 16 vCPUs (AMD EPYC).", "pymatgen, Ewald sums of magnetic dipoles: 1 s on 4 vCPUs (Intel Xeon).", "r²SCAN+SOC single point (8 atoms, 12×12×12 k-mesh): 2.0 min on 16 vCPUs (AMD EPYC).", "Together these used 47 vCPU-minutes."]}}